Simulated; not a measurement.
{"formula": "EuOsRhSi2", "space_group": "I-4m2", "property": "Mössbauer parameters", "of": {"nucleus": "189Os"}, "method": {"name": "r²SCAN", "program": "dft", "known_error": "These runs use the DFT code's usual PAW data, as the ground state did."}, "notes": ["The parameters are for atoms at rest. Velocities are for the γ ray of 36.2 keV. The coupling is eQVzz, for the ground level's tabulated quadrupole moment Q of +860 mb (Stone, IAEA, INDC(NDS)-0833, 2021).", "The hyperfine field rests on the calculated magnetic order, leaves out its orbital and dipolar parts, which can be as large, and isn't given as a value. It has hardly been tested at this nucleus, and may be several times off.", "The isomer shift is against a source of ¹⁸⁹Ir, from the density at the nucleus by a straight line that is fitted to the measured shifts of 5 sites. So few sites, none of them in an alloy, make the known error itself unsure, and three of them are complex ions, which we calculated in salts of our own choice. We haven't compared this nucleus's calculated couplings with measured ones.", "Spin–orbit coupling is left out, which can move the gradients at and beside Eu and Os. In our tests it moved some heavy elements' by next to nothing, and Bi's in Bi₂Se₃ by over half.", "The gradients are those of the magnetic state, whose order, uneven filling of the orbitals or slight distortion can give a site a gradient or an asymmetry that the structure's symmetry forbids.", "The remaining notes are on the crystal's structure and ground state.", "r²SCAN puts Eu's filled 4f levels too high, which narrows the gap of a compound of divalent Eu or closes it, and its volume can be 5% too small. It also binds trivalent Eu too weakly, by about 0.6 eV for each Eu atom beyond its usual error, in our test against measurement.", "r²SCAN can choose the wrong magnetic order in a metal."], "structure": {"cell": {"a": 4.153, "c": 10.015}, "sites": [["Eu", "2a", 0, 0, 0], ["Os", "2c", 0, 0.5, 0.25], ["Rh", "2d", 0, 0.5, 0.75], ["Si", "4e", 0, 0, 0.3666]], "relaxed_in": "r²SCAN", "starting_structure": "a guess, made by putting other elements into another crystal's structure, and relaxing or resizing it with learned potentials"}, "values": {"sites": {"Os": {"isomer_shift_mm_per_s": 0.08, "quadrupole_coupling_mm_per_s": 6.75, "Vzz_1e21_V_per_m2": 9.47, "asymmetry": 0, "Vzz_axis": "along c", "contact_hyperfine_field_T": null}}}, "ground_state": {"method": "r²SCAN", "program": "dft", "energy_above_hull_meV_per_atom": 0, "magnetic_order": "ferromagnetic"}, "notes_on_the_results": {"notes": ["At Os the calculation gives a contact hyperfine field of −11.4 T, counted as positive along the crystal's net spin moment.", "By Löwdin's projections in the DFT code, Os's d orbitals hold 7.23 electrons, and dxy + dx²−y² − (dxz + dyz)/2 − dz² is −0.15, with z along the axis of Vzz. These counts move charge from anions to cations, so they compare only between sites with like neighbours, and to about 0.03 electron. A positive imbalance makes Vzz more positive, but uneven p orbitals, which aren't counted, often outweigh it."]}, "run_times": {"this_property": ["r²SCAN single point with electric field gradients (5 atoms, 4,608 k-points, spin-polarised): 1.9 min on 4 vCPUs (Intel Xeon).", "r²SCAN single point with electric field gradients on a coarser k-mesh as a check (5 atoms, 2,025 k-points, spin-polarised): 86 s on 4 vCPUs (Intel Xeon).", "r²SCAN single point (5 atoms, 12×12×12 k-mesh, spin-polarised): 2.0 min on 4 vCPUs (Intel Xeon).", "Together these used 21 vCPU-minutes."]}}